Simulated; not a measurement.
{"formula": "NbCoAuZn", "space_group": "P4mm", "property": "magnetic ground state among collinear orders", "method": {"name": "r²SCAN", "program": "dft", "known_error": "On metals of V to Ni other than oxides and halides in our tests, it told rightly whether a magnet has a net moment or is an antiferromagnet in 82 of 96, made strong magnets' net moments 14% too large on average, and gave moments to 13 of 22 that have no magnetic order. Its competing phases and elements may have used any of our builds. Put on one zero, their energies agreed within 0.13 meV per atom in nine of ten, but about one magnetic run in fifty ended in another state."}, "notes": ["The moments are spins alone, and a site's is that within a sphere whose radius is about 0.4 of its atom's shortest bond.", "The values with spin–orbit coupling rest on a further run, with no atom moved and the spins started along c. All the others leave it out.", "r²SCAN puts the magnetic metals Cr, Fe and Co too low in energy beside many of their compounds, so one that has been made can seem unstable, most of all where that element is among its competing phases.", "Plain r²SCAN's moments in the antiferromagnetic metals that we tested were about right where the measured ones are large, but 1 to 2 μB too high where those are about 2 μB or less. Plain r²SCAN also gives moments, small or large, to many metals that have no magnetic order."], "caution": "Some of these results are doubtful; see the notes after them.", "structure": {"cell": {"a": 2.886, "c": 7.124}, "sites": [["Nb", "1a", 0, 0, 0], ["Co", "1b", 0.5, 0.5, 0.2345], ["Au", "1b", 0.5, 0.5, 0.6984], ["Zn", "1a", 0, 0, 0.4369]], "relaxed_in": "r²SCAN", "starting_structure": "a calculated one from the Alexandria database"}, "values": {"magnetic_order": "antiferromagnetic", "kind_of_order_is_decided_in_this_method": true, "net_moment_μB_per_formula_unit": 0.0, "site_moments_μB": {"Co": [1.53, -1.53]}, "with_spin_orbit": {"sizes_of_spin_moments_μB": {"Co": 1.53}}, "without_it_on_the_same_k_points": {"sizes_of_spin_moments_μB": {"Co": 1.53}}, "list_of_orders": [{"order": "the ground state's order (spins opposed in all of the Co–Co pairs at 2.95 Å and all at 6.89 Å)", "energy_meV_per_magnetic_atom": -88}, {"order": "spins opposed in all of the Co–Co pairs at 2.95 Å and half at 6.89 Å", "energy_meV_per_magnetic_atom": -77}, {"order": "spins opposed in half of the Co–Co pairs at 2.95 Å and all at 6.89 Å", "energy_meV_per_magnetic_atom": -75}, {"order": "spins opposed in all of the Co–Co pairs at 2.95 Å and none at 6.89 Å", "energy_meV_per_magnetic_atom": -55}, {"order": "parallel spins", "energy_meV_per_magnetic_atom": 0}]}, "ground_state": {"method": "r²SCAN", "program": "dft", "energy_above_hull_meV_per_atom": 38}, "notes_on_the_results": {"notes": ["By their coarse meshes of k-points, the list's energies can be several meV off.", "Spins are opposed in all of the Co–Co pairs at 2.89 Å and in none at 4.08 Å. The spins form alternating (111) layers, 2.0 Å apart.", "This is the lowest state found from nine collinear starts. The list's distances and energies, per Co, are from rougher runs with fewer k-points, on the structure relaxed from parallel spins. With the two compared states relaxed and with the full k-points, this state lies 112 meV per Co below parallel spins. The list leaves out further states, from −54 up."]}}